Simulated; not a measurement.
{"formula": "Cu3GeSeS3", "space_group": "Cm", "property": "electric field gradients and quadrupole couplings", "method": {"name": "r²SCAN", "program": "dft", "known_error": "In our tests on 74 crystals, 83 quadrupole couplings of various elements lay typically 10% from the measured ones, and within 25% four times in five, though small ones can be far off."}, "notes": ["The gradients are for atoms at rest. Vzz is the tensor's principal value of largest size. A coupling is the size of eQVzz/h, for the isotope's tabulated quadrupole moment Q (Stone, IAEA, INDC(NDS)-0833, 2021). A site's number counts its element's sites in the structure's order."], "caution": "Some of these results are doubtful; see the notes after them.", "structure": {"cell": {"a": 7.524, "b": 7.448, "c": 6.519, "beta": 125.09}, "sites": [["Cu", "2a", 0, 0, 0], ["Cu", "4b", 0.0021, 0.2642, 0.5233], ["Ge", "2a", 0.4896, 0, 0.0088], ["Se", "2a", 0.8769, 0, 0.2682], ["S", "2a", 0.3692, 0, 0.2575], ["S", "4b", 0.3702, 0.247, 0.7601]], "relaxed_in": "r²SCAN", "starting_structure": "a calculated one from the Open Quantum Materials Database"}, "values": {"sites": {"Cu1": {"Vzz_1e21_V_per_m2": 1.69, "asymmetry": 0.21, "Vzz_axis": "at 59° to its shortest bond (to S)", "isotope": "63Cu", "quadrupole_coupling_size_MHz": 8.97, "highest_NQR_line_MHz": 4.52}, "Cu2": {"Vzz_1e21_V_per_m2": 1.87, "asymmetry": 0.28, "Vzz_axis": "at 59° to its shortest bond (to S)", "isotope": "63Cu", "quadrupole_coupling_size_MHz": 9.92, "highest_NQR_line_MHz": 5.02}, "Ge": {"Vzz_1e21_V_per_m2": -0.28, "asymmetry": 0.1, "isotope": "73Ge", "quadrupole_coupling_size_MHz": 1.33, "highest_NQR_line_MHz": 0.221}, "Se": {"Vzz_1e21_V_per_m2": 28.5, "asymmetry": 0.1}, "S1": {"Vzz_1e21_V_per_m2": 12.0, "asymmetry": 0.07, "isotope": "33S", "quadrupole_coupling_size_MHz": 20.2, "highest_NQR_line_MHz": 10.1}, "S2": {"Vzz_1e21_V_per_m2": 12.3, "asymmetry": 0.02, "isotope": "33S", "quadrupole_coupling_size_MHz": 20.6, "highest_NQR_line_MHz": 10.3}}}, "ground_state": {"method": "r²SCAN", "program": "dft", "energy_above_hull_meV_per_atom": 3, "magnetic_order": "none"}, "notes_on_the_results": {"notes": ["By Löwdin's projections, Cu1's d orbitals hold 9.72 electrons, and dxy + dx²−y² − (dxz + dyz)/2 − dz² is −0.01, with z along the axis of Vzz; Cu2's d orbitals hold 9.71 electrons, and dxy + dx²−y² − (dxz + dyz)/2 − dz² is −0.01, with z along the axis of Vzz. These counts move charge from anions to cations, so they compare only between sites with like neighbours, and to about 0.03 electron. A positive imbalance makes Vzz more positive, but uneven p orbitals, which aren't counted, often outweigh it.", "At Ge, Se, S1 and S2, a coarser mesh of k-points may change the gradient by up to a quarter, or by 0.04 × 10²¹ V/m² where it is small."]}, "run_times": {"this_property": ["r²SCAN single point with electric field gradients, 2 runs (8 atoms): 33 s (1,440 k-points) and 70 s (2,873 k-points) on 16 vCPUs (AMD EPYC).", "r²SCAN single point (8 atoms, 600 k-points): 23 s on 16 vCPUs (AMD EPYC).", "Together these used 34 vCPU-minutes."]}}